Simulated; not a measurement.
{"formula": "Pt2Te3", "space_group": "R-3c", "property": "Bader charges", "method": {"name": "r²SCAN+rVV10, with Bader's analysis of the density", "program": "our DFT code", "known_error": "In our tests on over 100 crystals, our DFT code's and VASP's mean charges of an element differed by 0.01 e in the median, and by about 0.3 e at most, in perchlorates, where our DFT code's match a calculation with all the electrons."}, "notes": ["A Bader charge is not an oxidation state: in a salt it's usually smaller, and in an alloy it also counts how the atoms share the space.", "Our own script averages the atoms' charges, and gives any maximum of the density on a bond between two like atoms of a non-metal or metalloid to those atoms.", "Electrons between the atoms, as in an electride, count as an atom's unless the density has a maximum there.", "The values leave out spin–orbit coupling."], "structure": {"cell": {"a": 6.903, "c": 17.975}, "sites": [["Pt", "12c", 0, 0, 0.1496], ["Te", "18e", 0.2999, 0, 0.25]], "relaxed_in": "r²SCAN+rVV10", "starting_structure": "a calculated one from the Alexandria database"}, "values": {"mean_charges_e": {"Pt": -0.43, "Te": 0.29}, "mean_basin_volumes_Å3": {"Pt": 21.6, "Te": 26.8}}, "ground_state": {"method": "r²SCAN+rVV10", "program": "our DFT code", "energy_above_hull_meV_per_atom": 123, "magnetic_order": "none"}, "notes_on_the_results": {"notes": ["The remaining notes are on the crystal's structure and ground state.", "The crystal lies 123 meV per atom above another structure of this formula, a measured one (COD 8104023) in space group R-3m."]}, "run_times": {"this_property": ["Our DFT code, r²SCAN+rVV10 single point with Bader charges (10 atoms, 7×7×7 k-mesh): 30 s on 4 vCPUs (AMD EPYC)."]}}